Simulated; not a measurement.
{"series": "Responses to fields and strains: Fluorite oxides with 1 Mg on cation sites and 1 anion vacancy, in a cell of 32 formula units, as a (111) film at -2% strain", "what_changes": "the host", "about": "These values are gathered from the members' own records, and the series may have further members that aren't given here. A pair of members is compared in the methods that have both. The methods disagree on it if two put it in opposite orders, each by more than any stated margin, and it's otherwise too close to tell if one is within that margin. Signs are counted likewise. A percentage is null where the mean size is within the margin. Agreement between methods doesn't show that they're right.", "quantities": [{"quantity": "the polar phase's static permittivity normal to the film", "methods_and_checks": ["DFT, for one domain at 0 K, from structures that the learned potential PET-MAD proposed. Each functional has its own relaxations. Against measurements, the static permittivity of stress-free cells in r²SCAN+rVV10 had errors of −31 to +145% (8 values) in HfO2 and its alloys and −11 to +27% (6 values) in ZrO2 and its alloys."], "members": [{"member": "Hf0.5Zr0.5O2", "r²SCAN+rVV10": 23.4, "r²SCAN": 24.2, "PBEsol": 24.8, "LDA": 23.3}, {"member": "HfO2", "r²SCAN+rVV10": 21.4, "r²SCAN": 22.1, "PBEsol": 22.8, "LDA": 21.5}, {"member": "ZrO2", "r²SCAN+rVV10": 25.5, "r²SCAN": 26.4, "PBEsol": 26.9, "LDA": 25.1}], "agreement": {"margin": 0.3, "all methods": {"on_each_member's_sign": {"agree": 3, "disagree": 0}, "on_each_pair's_order": {"agree": 3, "disagree": 0}}, "r²SCAN against r²SCAN+rVV10": {"on_each_member's_sign": {"agree": 3, "disagree": 0}, "on_each_pair's_order": {"agree": 3, "disagree": 0}, "mean_difference": 0.8, "mean_absolute_difference_as_percent_of_the_mean_size": 3.4, "mean_absolute_difference_in_changes_between_members_as_percent_of_their_mean_size": 4.9}, "PBEsol against r²SCAN+rVV10": {"on_each_member's_sign": {"agree": 3, "disagree": 0}, "on_each_pair's_order": {"agree": 3, "disagree": 0}, "mean_difference": 1.4, "mean_absolute_difference_as_percent_of_the_mean_size": 6.0, "mean_absolute_difference_in_changes_between_members_as_percent_of_their_mean_size": 0.0}, "LDA against r²SCAN+rVV10": {"on_each_member's_sign": {"agree": 3, "disagree": 0}, "on_each_pair's_order": {"agree": 3, "disagree": 0}, "mean_difference": -0.133, "mean_absolute_difference_as_percent_of_the_mean_size": 0.9, "mean_absolute_difference_in_changes_between_members_as_percent_of_their_mean_size": 12.2}}}, {"quantity": "the polar phase's e33, in C/m²", "methods_and_checks": ["DFT, for one domain at 0 K, from structures that the learned potential PET-MAD proposed. Each functional has its own relaxations. Signs are for an axis along the polarisation, as counted from the fluorite structure. This quantity wasn't checked against measurements in HfO2 or ZrO2."], "members": [{"member": "Hf0.5Zr0.5O2", "r²SCAN+rVV10": -1.8, "r²SCAN": -1.58, "PBEsol": -1.71, "LDA": -2.0}, {"member": "HfO2", "r²SCAN+rVV10": -1.61, "r²SCAN": -1.42, "PBEsol": -1.54, "LDA": -1.76}, {"member": "ZrO2", "r²SCAN+rVV10": -2.06, "r²SCAN": -1.8, "PBEsol": -1.94, "LDA": -2.32}], "agreement": {"margin": 0.015, "all methods": {"on_each_member's_sign": {"agree": 3, "disagree": 0}, "on_each_pair's_order": {"agree": 3, "disagree": 0}}, "r²SCAN against r²SCAN+rVV10": {"on_each_member's_sign": {"agree": 3, "disagree": 0}, "on_each_pair's_order": {"agree": 3, "disagree": 0}, "mean_difference": 0.223, "mean_absolute_difference_as_percent_of_the_mean_size": 12.2, "mean_absolute_difference_in_changes_between_members_as_percent_of_their_mean_size": 15.6}, "PBEsol against r²SCAN+rVV10": {"on_each_member's_sign": {"agree": 3, "disagree": 0}, "on_each_pair's_order": {"agree": 3, "disagree": 0}, "mean_difference": 0.0933, "mean_absolute_difference_as_percent_of_the_mean_size": 5.1, "mean_absolute_difference_in_changes_between_members_as_percent_of_their_mean_size": 11.1}, "LDA against r²SCAN+rVV10": {"on_each_member's_sign": {"agree": 3, "disagree": 0}, "on_each_pair's_order": {"agree": 3, "disagree": 0}, "mean_difference": -0.203, "mean_absolute_difference_as_percent_of_the_mean_size": 11.2, "mean_absolute_difference_in_changes_between_members_as_percent_of_their_mean_size": 24.4}}}, {"quantity": "the polar phase's d33 with its plane clamped, in pm/V", "methods_and_checks": ["DFT, for one domain at 0 K, from structures that the learned potential PET-MAD proposed. Each functional has its own relaxations. Signs are for an axis along the polarisation, as counted from the fluorite structure. This quantity wasn't checked against measurements in HfO2 or ZrO2."], "members": [{"member": "Hf0.5Zr0.5O2", "r²SCAN+rVV10": -3.2, "r²SCAN": -3.55, "PBEsol": -3.19, "LDA": -2.82}, {"member": "HfO2", "r²SCAN+rVV10": -2.55, "r²SCAN": -2.85, "PBEsol": -2.62, "LDA": -2.24}, {"member": "ZrO2", "r²SCAN+rVV10": -3.71, "r²SCAN": -4.09, "PBEsol": -3.66, "LDA": -3.3}], "agreement": {"margin": 0.05, "all methods": {"on_each_member's_sign": {"agree": 3, "disagree": 0}, "on_each_pair's_order": {"agree": 3, "disagree": 0}}, "r²SCAN against r²SCAN+rVV10": {"on_each_member's_sign": {"agree": 3, "disagree": 0}, "on_each_pair's_order": {"agree": 3, "disagree": 0}, "mean_difference": -0.343, "mean_absolute_difference_as_percent_of_the_mean_size": 10.9, "mean_absolute_difference_in_changes_between_members_as_percent_of_their_mean_size": 6.9}, "PBEsol against r²SCAN+rVV10": {"on_each_member's_sign": {"agree": 3, "disagree": 0}, "on_each_pair's_order": {"agree": 3, "disagree": 0}, "mean_difference": -0.00333, "mean_absolute_difference_as_percent_of_the_mean_size": 1.4, "mean_absolute_difference_in_changes_between_members_as_percent_of_their_mean_size": 10.3}, "LDA against r²SCAN+rVV10": {"on_each_member's_sign": {"agree": 3, "disagree": 0}, "on_each_pair's_order": {"agree": 3, "disagree": 0}, "mean_difference": 0.367, "mean_absolute_difference_as_percent_of_the_mean_size": 11.6, "mean_absolute_difference_in_changes_between_members_as_percent_of_their_mean_size": 8.6}}}, {"quantity": "the tetragonal phase's static permittivity normal to the film, with its fourfold axis at about 55° to the film's normal", "methods_and_checks": ["DFT, for one domain at 0 K, from structures that the learned potential PET-MAD proposed. Each functional has its own relaxations. Against measurements, the static permittivity of stress-free cells in r²SCAN+rVV10 had errors of −31 to +145% (8 values) in HfO2 and its alloys and −11 to +27% (6 values) in ZrO2 and its alloys."], "members": [{"member": "Hf0.5Zr0.5O2", "note": "In every method the tetragonal cell has distorted with the cell's own period, and only 48 to 59% of the Hf and Zr that could have eight bonds keep them. That can halve its permittivity.", "r²SCAN+rVV10": 32.1, "r²SCAN": 32.5, "PBEsol": 32.1, "LDA": 37.2}, {"member": "HfO2", "note": "In every method the tetragonal cell has distorted with the cell's own period, and only 37 to 48% of the Hf and Zr that could have eight bonds keep them. That can halve its permittivity. The tetragonal phase's ions don't respond linearly to fields of ±1 MV/cm in r²SCAN+rVV10, so its linear values may hold only for much smaller ones.", "r²SCAN+rVV10": 48.0, "r²SCAN": 34.9, "PBEsol": 39.8, "LDA": 29.8}, {"member": "ZrO2", "r²SCAN+rVV10": 66.4, "r²SCAN": 73.8, "PBEsol": 72.0, "LDA": 48.6}], "agreement": {"margin": 0.5, "all methods": {"on_each_member's_sign": {"agree": 3, "disagree": 0}, "on_each_pair's_order": {"agree": 2, "disagree": 1}}, "r²SCAN against r²SCAN+rVV10": {"on_each_member's_sign": {"agree": 3, "disagree": 0}, "on_each_pair's_order": {"agree": 3, "disagree": 0}, "mean_difference": -1.77, "mean_absolute_difference_as_percent_of_the_mean_size": 14.3, "mean_absolute_difference_in_changes_between_members_as_percent_of_their_mean_size": 59.8}, "PBEsol against r²SCAN+rVV10": {"on_each_member's_sign": {"agree": 3, "disagree": 0}, "on_each_pair's_order": {"agree": 3, "disagree": 0}, "mean_difference": -0.867, "mean_absolute_difference_as_percent_of_the_mean_size": 9.4, "mean_absolute_difference_in_changes_between_members_as_percent_of_their_mean_size": 40.2}, "LDA against r²SCAN+rVV10": {"on_each_member's_sign": {"agree": 3, "disagree": 0}, "on_each_pair's_order": {"agree": 2, "disagree": 1}, "mean_difference": -10.3, "mean_absolute_difference_as_percent_of_the_mean_size": 28.1, "mean_absolute_difference_in_changes_between_members_as_percent_of_their_mean_size": 67.9}}}, {"quantity": "the monoclinic phase's static permittivity normal to the film, with its long axis (when stress-free) at about 55° to the film's normal, its twofold axis at about 55° to the film's normal and the normal within its acute angle", "methods_and_checks": ["DFT, for one domain at 0 K, from structures that the learned potential PET-MAD proposed. Each functional has its own relaxations. Against measurements, the static permittivity of stress-free cells in r²SCAN+rVV10 had errors of −31 to +145% (8 values) in HfO2 and its alloys and −11 to +27% (6 values) in ZrO2 and its alloys."], "members": [{"member": "Hf0.5Zr0.5O2", "note": "In every method the monoclinic cell lies 36 to 43% of the way from the pure phase to the tetragonal phase, so its permittivity can be far from an undistorted one's.", "r²SCAN+rVV10": 21.3, "r²SCAN": 20.8, "PBEsol": 21.5}, {"member": "HfO2", "note": "In every method the monoclinic cell lies 29 to 34% of the way from the pure phase to the tetragonal phase, so its permittivity can be far from an undistorted one's.", "r²SCAN+rVV10": 19.3, "r²SCAN": 19.5, "PBEsol": 20.0, "LDA": 19.5}], "agreement": {"margin": 0.2, "all methods": {"on_each_member's_sign": {"agree": 2, "disagree": 0}, "on_each_pair's_order": {"agree": 1, "disagree": 0}}, "r²SCAN against r²SCAN+rVV10": {"on_each_member's_sign": {"agree": 2, "disagree": 0}, "on_each_pair's_order": {"agree": 1, "disagree": 0}, "mean_difference": -0.15, "mean_absolute_difference_as_percent_of_the_mean_size": 1.7, "mean_absolute_difference_in_changes_between_members_as_percent_of_their_mean_size": 35.0}, "PBEsol against r²SCAN+rVV10": {"on_each_member's_sign": {"agree": 2, "disagree": 0}, "on_each_pair's_order": {"agree": 1, "disagree": 0}, "mean_difference": 0.45, "mean_absolute_difference_as_percent_of_the_mean_size": 2.2, "mean_absolute_difference_in_changes_between_members_as_percent_of_their_mean_size": 25.0}}}]}